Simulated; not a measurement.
{"material": "an amorphous solid of 49.0% Na₂O, 1.0% La₂O₃, 50.0% B₂O₃ by moles", "nominal_atomic_percent": {"B": 24.88, "La": 0.5, "Na": 24.38, "O": 50.25}, "how_its_cells_were_made": "The learned potential PET-MAD-S 1.6 cooled 6 melts of about 100 atoms (starting temperature 1600 to 2500 K) at 44 to 70 K/ps, with its pressure corrected to DFT's, to 45% of their starting temperature, and then to 300 K in a few ps. VASP, in r²SCAN+rVV10 without spin, then relaxed each glass's atoms and volume at 0 K. Springs kept the hot anions from pairing. So fast a quench leaves more disorder than a real glass has, and the composition may really crystallise or unmix.", "caution": "Some of these results are doubtful; see the notes after them.", "cell": "Number 1 of 6. One cell's values scatter about the glass's.", "atoms_in_the_cell": {"B": 25, "Na": 25, "O": 50}, "structure": {"method": "A learned potential's quench, last relaxed in r²SCAN+rVV10 by our DFT code.", "cubic_cell_side_angstrom": 10.689, "positions_angstrom": {"B": [[8.19, 7.43, 10.23], [0.7, 4.55, 5.82], [6.14, 1.33, 7.42], [1.71, 8.85, 8.13], [8.22, 1.97, 6.7], [0.28, 0.05, 2.41], [9.83, 9.15, 7.7], [2.21, 9.97, 5.9], [6.74, 8.51, 9.66], [9.26, 4.2, 6.92], [4.82, 6.82, 0.85], [1.93, 1.5, 6.9], [2.14, 1.6, 0.26], [4.09, 0.62, 6.29], [8.69, 7.94, 3.51], [7.4, 2.37, 4.38], [3.46, 6.05, 3.92], [2.48, 8.35, 4.12], [6.18, 1.35, 2.4], [7.66, 2.74, 1.19], [2.18, 7.31, 9.91], [5.31, 6.99, 5.34], [5.36, 2.89, 8.25], [1.65, 4.48, 3.51], [1.1, 3.08, 10.28]], "Na": [[5.48, 8.89, 3.05], [2.5, 4.17, 8.22], [10.67, 7.44, 5.67], [9.09, 4.63, 3.64], [8.73, 4.55, 9.86], [4.75, 3.19, 0.13], [6.2, 4.71, 2.52], [0.07, 1.91, 5.09], [8.22, 10.31, 1.64], [10.19, 2.76, 1.57], [10.57, 8.86, 10.37], [7.73, 0.31, 9.49], [3.34, 0.41, 3.06], [5.39, 4.33, 5.66], [7.59, 7.02, 6.99], [10.31, 1.46, 8.63], [7.49, 9.97, 5.48], [2.43, 5.12, 0.85], [2.48, 9.08, 1.08], [4.78, 10.56, 10.53], [4.96, 8.92, 7.11], [5.0, 6.07, 8.84], [2.78, 6.81, 6.8], [0.13, 6.06, 8.67], [10.55, 6.39, 1.59]], "O": [[8.01, 8.97, 3.35], [7.55, 0.97, 7.36], [6.28, 2.54, 1.64], [2.5, 2.98, 10.64], [9.29, 6.78, 10.45], [6.02, 8.08, 5.15], [3.34, 1.57, 6.93], [6.94, 1.32, 3.59], [8.85, 2.92, 7.43], [1.13, 5.44, 6.69], [4.83, 5.55, 0.83], [5.4, 0.4, 6.59], [0.76, 1.71, 10.57], [7.77, 8.73, 10.65], [2.73, 6.4, 9.08], [4.75, 3.93, 8.75], [0.46, 8.39, 7.78], [3.16, 8.85, 3.12], [2.84, 0.65, 0.76], [0.52, 1.13, 3.01], [9.68, 10.05, 8.67], [7.09, 3.64, 4.31], [9.39, 6.89, 3.65], [2.14, 8.71, 9.44], [10.66, 9.7, 1.77], [4.85, 8.07, 0.84], [8.35, 1.86, 5.33], [5.02, 6.44, 6.55], [2.98, 4.96, 3.23], [5.95, 9.34, 9.07], [2.55, 6.95, 4.44], [1.35, 0.4, 6.25], [1.61, 7.13, 0.41], [5.5, 0.28, 2.03], [4.81, 6.19, 4.16], [1.62, 9.03, 4.98], [5.62, 1.6, 8.81], [5.94, 2.73, 6.97], [8.29, 1.67, 0.65], [9.03, 8.72, 6.71], [2.61, 9.27, 7.2], [1.51, 3.99, 4.8], [8.18, 3.98, 1.38], [8.92, 5.28, 7.56], [0.71, 4.49, 2.58], [7.06, 7.13, 9.38], [0.37, 4.09, 9.97], [3.51, 10.47, 5.38], [1.19, 2.46, 7.42], [10.05, 4.11, 5.75]]}}, "density": {"method": "The volume that VASP's r²SCAN+rVV10 gave after the learned potential's quench.", "known_error": "It was 4% from the measured density (root mean square) in 45 oxide glasses and dense films.", "g_per_cm3": 2.24}, "thermal_conductivity": {"method": "Calculated by the harmonic theory of Allen and Feldman, in r²SCAN+rVV10 without spin, by our plane-wave PAW DFT code. That relaxed the cell's atoms again at its volume, to 0.003 eV/Å, and found its force constants by perturbation theory, at 500 eV and Γ. They were interpolated to 4×4×4 wavevectors, with the long-ranged forces of the Born charges. A mode's diffusivity sums its couplings to the others by the heat flux, and we gave that sum's delta function a Gaussian's standard deviation of 1 meV, which is four spacings of the lower half of the modes. The modes have Bose–Einstein statistics, and the structure is frozen at every temperature. Anharmonicity, the long free paths of sound waves, any electrons' heat and a film's interfaces are left out.", "known_error": "It usually reads low, and it failed its check on films. For about 55 bulk oxide glasses at room temperature, it gave a median 0.8 of the measured value, and 0.65 to 1.1 for eight in ten. About a quarter of those were measured as diffusivities, which we multiplied by our own heat capacities. For 19 oxide and nitride films the median was 0.8 too, but that range was 0.5 to 1.6, and it predicted the changes between one laboratory's films no better than assuming none. In–Zn and In–Ga–Zn oxides read 0.45 to 0.75, and no oxide of Hf or Zr could be checked. Other temperatures are nearly unchecked, and the cold values can be much lower still, as Si₃N₄'s was at 100 K.", "cautions": ["Some of these results are doubtful; see the notes after them."], "at_300_k_w_per_m_k": 0.623, "along_x_y_and_z_at_300_k_w_per_m_k": [0.625, 0.637, 0.607], "by_temperature_w_per_m_k": {"100 K": 0.427, "150 K": 0.52, "200 K": 0.57, "250 K": 0.601, "300 K": 0.623, "400 K": 0.655, "500 K": 0.676, "600 K": 0.692}, "notes_on_the_results": {"cautions": ["In this cell, some interpolated modes away from Γ are imaginary, and are left out."]}}, "dielectric_response": {"method": "Perturbation theory in r²SCAN+rVV10 by our DFT code, on a shifted 2×2×2 mesh, with the ions' part from the harmonic modes at Γ. One soft mode can dominate that part in a cell.", "known_error": "These weren't themselves checked against measurements. In 356 oxide cells both constants were a median 2% above those of a method in VASP, whose static constant erred by about 25% against measured oxides. That one was 1.6 to 1.8 times too high for five of nine films with much La or Zr, and only 0.4 to 0.6 of the four highest measured constants, those of Nb₂O₅, SrTa₂O₆, LaLuO₃ and a bismuth borate.", "electronic_dielectric_constant": 2.22, "static_dielectric_constant": 7.45, "mean_born_charges_e": {"B": 1.84, "Na": 1.06, "O": -1.45}}, "notes_on_the_results": {"caution": ["In this cell, as last relaxed in r²SCAN+rVV10 by our DFT code, boron has only two neighbours within 2 Å at 3 of 25 sites. The learned potential's fast quench often leaves such atoms, which a real glass needn't have. In r²SCAN+rVV10, cells with them typically have a harmonic mode at 1,800 to 2,100 cm⁻¹, which cells without them lack."]}, "run_times": ["r²SCAN+rVV10 relaxation, perturbation theory with a field and Allen–Feldman sums in our DFT code (100 atoms): 296 s on 16 vCPUs (AMD EPYC)."]}